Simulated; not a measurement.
{"formula": "Mg2HgZnSe4", "space_group": "I-42m", "property": "point defect", "of": {"defect": "Mg vacancy"}, "method": {"name": "HSE06 supercell at one k-point, with the atoms held where r²SCAN+rVV10 left them after a search in PBEsol, and corrected for its size", "program": "VASP 6.6.1, with our DFT code for the band gap and the permittivities, and pydefect 0.10.1 for the correction", "known_error": "This sort of defect wasn't checked systematically, but donors' levels deeper than 0.1 eV were 0.3 eV from measured ones on average, and anion vacancies' 0.5 eV; it binds localised holes less deeply than our study in r²SCAN, by up to 2 eV in the widest gaps."}, "notes": ["Charges from +4 to −2 were calculated, in a supercell of 48 atoms whose images lie 11.1 Å apart. There, at one mean-value k-point, away from Γ, VASP relaxed 42 defect structures with PBEsol, and then, with r²SCAN+rVV10, the best at each charge that the defect held. A relaxation stops, often at its first step in the second functional, once it is predicted to gain under 4 meV more in the first or 8 meV in the second, and that gain is counted. One that runs out of steps may have up to 50 meV left. The size correction (after Kumagai and Oba) uses a static permittivity of 9.8 to 10.1 by axis.", "Only the nearest neighbours are listed, so longer bonds may be left out.", "The remaining notes are on the crystal's structure and ground state.", "The gap in r²SCAN+rVV10 is typically 20 to 30% too narrow, by our tests.", "With spin–orbit coupling a gap in r²SCAN+rVV10 is usually too narrow, so it needn't be nearer the real one than the gap without."], "caution": "Some of these results are doubtful; see the notes after them.", "structure": {"cell": {"a": 5.936, "c": 11.681}, "sites": [["Mg", "4d", 0, 0.5, 0.25], ["Hg", "2a", 0, 0, 0], ["Zn", "2b", 0, 0, 0.5], ["Se", "8i", 0.2338, 0.2338, 0.3747]], "relaxed_in": "r²SCAN+rVV10", "starting_structure": "a calculated one from the Alexandria database"}, "values": {"host_band_gap_eV": 2.13, "stable_charges": [4, 2, 0, -2], "further_charges_may_be_stable": true, "transition_levels": [{"charges": "+4/+2", "above_valence_band_eV": 0.01, "below_conduction_band_eV": 2.12}, {"charges": "+2/0", "above_valence_band_eV": 0.67, "below_conduction_band_eV": 1.47}, {"charges": "0/-2", "above_valence_band_eV": 1.09, "below_conduction_band_eV": 1.05}]}, "ground_state": {"method": "r²SCAN+rVV10", "program": "our DFT code", "energy_above_hull_meV_per_atom": 29, "magnetic_order": "none"}, "notes_on_the_results": {"notes": ["VASP then ran HSE06 on seven of the defect's structures and on the perfect cell, with the atoms held. Those are the states that were stable in r²SCAN or might become so, and the hybrid hasn't tested any other charge. The valence-band top is the perfect cell's highest level, moved by r²SCAN's step from its k-point to the true top, and the gap of 2.1 eV is HSE06's by our DFT code. These values leave out spin–orbit coupling, which narrows the ground state's gap by 0.11 eV.", "As the Fermi level rises through the gap, the defect's charge goes from +4 to +2, then 0, then −2. (+4/+2) lies 0.01 eV above the valence-band top and 2.12 eV below the conduction-band bottom. It takes more than one electron at once, but there the charge +3 lies 0.06 eV higher, so near that a negative U isn't shown. (+2/0) lies 0.67 eV above the valence-band top and 1.47 eV below the conduction-band bottom. It takes more than one electron at once (negative U), and there the charge +1 lies 0.51 eV higher. (0/−2) lies 1.09 eV above the valence-band top and 1.05 eV below the conduction-band bottom. It takes more than one electron at once (negative U), and there the charge −1 lies 0.18 eV higher.", "Counting from the valence-band top, the study from r²SCAN+rVV10's energies, in the same gap, has (+2/0) at 0.55 eV; (0/−1) unsettled at 0.67 eV; (−1/−2) at 1.21 eV. That study's energy at a charge of −1 isn't plain r²SCAN's, whose self-interaction tends to spread a carrier. The trapped hole's energy is taken from its orbital, as calculated in the same structure without that carrier.", "At a charge of −2, its 4 nearest Se (at first 2.56 Å away) move about 0.2 Å inwards. At a charge of 0, one Se atom nearby moves 1.1 Å towards the site, and then has 1 Se at 2.41 Å, 1 Mg at 2.64 Å and 1 Hg at 2.68 Å, while one other Se atom moves 0.7 Å. At a charge of +2, one Se atom nearby moves 2.3 Å, into the empty site, and then has 2 Se at 2.40 Å. At a charge of +4, one Se atom nearby moves 2.0 Å towards the site, and then has 2 Se at 2.32 to 2.40 Å, while one other Se atom moves 2.0 Å towards the site, and 4 atoms have between them formed 3 Se–Se bonds of 2.32 to 2.40 Å.", "With self-interaction taken out, the study in r²SCAN traps a hole 1.21 eV from the valence-band top, at a charge of −1. Methods can differ by half an eV or more on such a carrier, even on one structure.", "At a charge of 0 or above, the vacancy's holes can bond the anions around it in many ways. So further starting structures brought those anions together, or moved one towards the empty site. The most promising new structures, if any, were also relaxed in r²SCAN+rVV10, and count where it finds them clearly lower. A still lower one isn't ruled out. That near the valence-band top, and at so high a charge, (+4/+2) may not lie in the gap at all, given the error of the correction for the cell's size."]}, "run_times": {"this_property": ["Our DFT code, r²SCAN single point, 2 runs (8 atoms): 8 s (75 k-points) and 9 s (200 k-points) on 4 vCPUs (Intel Xeon 6975P-C).", "Our DFT code, r²SCAN single point with band energies, 3 runs (8 atoms): from 9 s (75 k-points, bands at 3 k-points) to 15 s (75 k-points, bands at 49 k-points) on 4 vCPUs, summing to 33 s.", "Our DFT code, HSE06 single point (8 atoms, 75 k-points): 30 s on 16 vCPUs (AMD EPYC).", "Our DFT code, r²SCAN DFPT Γ-point phonons, permittivity and Born charges with their ground state (8 atoms, 75 k-points, 7×7×7 k-mesh for the density and further k-points of its own for the field's response): 88 s on 4 vCPUs (AMD EPYC 9R45).", "pydefect, finite-size charge corrections, 55 runs: 2 to 4 s each on 4 vCPUs, summing to 2.1 min.", "Its runs, timed or not, include those on the perfect crystal, and the semilocal search for the defect's structures."]}}